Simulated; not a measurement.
{"formula": "AgMnP2S6", "space_group": "C2", "property": "Raman spectrum", "method": {"name": "harmonic modes at Γ, from force constants by displacements in r²SCAN+rVV10", "program": "The DFT code, with our own scripts for the modes and their symmetries", "known_error": "In our tests on 11 magnets with a gap, ten of them with a U, half of 62 measured Raman lines were met within 1.2%, and nine in ten within 3.8%."}, "notes": ["Only a few kinds of bond are examined in naming a mode's motion, so it may also stretch others.", "The lines' areas aren't calculated.", "Scattering by magnons is left out.", "The k-points can move a metal's low modes far: in our tests a denser mesh raised one by half in one metal, and made a large imaginary one real in another.", "Wavevectors q are in the reciprocal axes of the conventional cell.", "The remaining notes are on the crystal's structure and ground state.", "r²SCAN+rVV10 can choose the wrong magnetic order, or give one to a crystal that really has none."], "caution": "The crystal's structure or ground state is in some doubt; see the notes after the results.", "structure": {"cell": {"a": 5.968, "b": 10.615, "c": 6.728, "beta": 104.98}, "sites": [["Ag", "2a", 0, 0, 0], ["Mn", "2a", 0, 0.6768, 0], ["P", "4c", 0.0562, 0.3384, 0.1695], ["S", "4c", 0.2208, 0.5032, 0.2541], ["S", "4c", 0.2351, 0.6829, 0.7574], ["S", "4c", 0.2421, 0.3199, 0.7429]], "relaxed_in": "r²SCAN+rVV10", "starting_structure": "a calculated one, made by putting other elements into a structure from the Materials Project or the Crystallography Open Database and relaxing it with the learned potential PET-OMat"}, "values": {"lines_allowed_by_symmetry": 27, "strongest_line_cm-1": null, "strongest_line_percent_of_area": null, "strongest_line_efficiency_1e-9_per_cm_per_sr": null, "total_efficiency_1e-9_per_cm_per_sr": null, "lines": [{"frequency_cm-1": 31, "symmetry": "B", "kinetic_energy_and_motion": "S 64%, Ag 20%"}, {"frequency_cm-1": 51, "symmetry": "B", "kinetic_energy_and_motion": "Ag 65%, S 18%"}, {"frequency_cm-1": 70, "symmetry": "A", "kinetic_energy_and_motion": "Ag 69%, S 15%"}, {"frequency_cm-1": 93, "symmetry": "B", "kinetic_energy_and_motion": "Ag 49%, S 42%"}, {"frequency_cm-1": 116, "symmetry": "A", "kinetic_energy_and_motion": "S 71%, Mn 18%"}, {"frequency_cm-1": 137, "symmetry": "A", "kinetic_energy_and_motion": "S 84%, Mn 15%"}, {"frequency_cm-1": 144, "symmetry": "B", "kinetic_energy_and_motion": "S 67%, Mn 17%"}, {"frequency_cm-1": 153, "symmetry": "B", "kinetic_energy_and_motion": "S 71%"}, {"frequency_cm-1": 174, "symmetry": "A", "kinetic_energy_and_motion": "S 58%, Mn 35%"}, {"frequency_cm-1": 181, "symmetry": "B", "kinetic_energy_and_motion": "S 52%, Mn 34%"}, {"frequency_cm-1": 182, "symmetry": "A", "kinetic_energy_and_motion": "S 91%"}, {"frequency_cm-1": 190, "symmetry": "B", "kinetic_energy_and_motion": "S 56%, Mn 29%"}, {"frequency_cm-1": 214, "symmetry": "A", "kinetic_energy_and_motion": "S 89%"}, {"frequency_cm-1": 223, "symmetry": "B", "kinetic_energy_and_motion": "S 75%, P 15%"}, {"frequency_cm-1": 237, "symmetry": "A", "kinetic_energy_and_motion": "S 95%"}, {"frequency_cm-1": 244, "symmetry": "B", "kinetic_energy_and_motion": "S 78%, P 19%"}, {"frequency_cm-1": 253, "symmetry": "A", "kinetic_energy_and_motion": "S 90%"}, {"frequency_cm-1": 268, "symmetry": "B", "kinetic_energy_and_motion": "S 73%, P 16%"}, {"frequency_cm-1": 271, "symmetry": "A", "kinetic_energy_and_motion": "S 80%, P 20%"}, {"frequency_cm-1": 323, "symmetry": "B", "kinetic_energy_and_motion": "S 59%, Mn 33%"}, {"frequency_cm-1": 369, "symmetry": "A", "kinetic_energy_and_motion": "S 82%, P 18%"}, {"frequency_cm-1": 439, "symmetry": "B", "kinetic_energy_and_motion": "S 74%, P 25%; stretches P–S"}, {"frequency_cm-1": 536, "symmetry": "A", "kinetic_energy_and_motion": "P 67%, S 33%; stretches P–S"}, {"frequency_cm-1": 544, "symmetry": "B", "kinetic_energy_and_motion": "P 59%, S 41%; stretches P–S"}, {"frequency_cm-1": 557, "symmetry": "B", "kinetic_energy_and_motion": "P 63%, S 37%; stretches P–S"}, {"frequency_cm-1": 567, "symmetry": "A", "kinetic_energy_and_motion": "P 67%, S 33%; stretches P–S"}, {"frequency_cm-1": 574, "symmetry": "A", "kinetic_energy_and_motion": "P 67%, S 33%; stretches P–S"}], "optical_modes_by_where_symmetry_allows_them": {"Raman and infrared": "13A + 14B"}}, "ground_state": {"method": "r²SCAN+rVV10", "program": "dft", "energy_above_hull_meV_per_atom": 9, "magnetic_order": "antiferromagnetic"}, "notes_on_the_results": {"notes": ["No program here can calculate the response to a field of this crystal in r²SCAN+rVV10.", "Its harmonic spectrum, by frozen waves, has a mode of 25i cm⁻¹ at q = (0, 0, 1/2), so the crystal may distort at 0 K, and all of this is for the undistorted structure. r²SCAN can invent an imaginary mode in a magnetic metal: in our test it gave a stable ferromagnet (hcp Co) a large one, in two programs.", "The remaining notes are on the crystal's structure and ground state.", "Calculated moments can open a gap as narrow as this crystal's in one that is really a metal, as r²SCAN's do in TaSe₂, though a real gap may also be wider."]}, "run_times": {"this_property": ["r²SCAN+rVV10 finite-difference Γ-point phonons with their ground state (20 atoms, 252 k-points, spin-polarised): 3.3 h on 16 vCPUs (Intel Xeon)."]}}